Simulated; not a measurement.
{"formula": "LiAc3Ru2O9", "space_group": "P-3m1", "property": "relaxed structure and formation energy", "method": {"name": "r²SCAN", "program": "dft", "known_error": "On oxides and halides in our tests, it missed measured formation enthalpies by 0.07 eV per atom and volumes by 1% on average."}, "notes": ["A learned potential took the relaxation's first steps, and DFT finished it. No distortion of lower symmetry was looked for, except any that an order of spins or orbitals brings, so the crystal may be unstable against one.", "The values with spin–orbit coupling rest on a further run, with no atom moved and the spins started along c. All the others leave it out.", "The hull is built from a list of measured and predicted phases of these elements, in the same method. Most of those were relaxed by a learned potential and then loosely by DFT, which in a few left the potential's cell as it was.", "In our tests the cohesive energies of 22 transition metals missed by 0.4 eV per atom on average, and a compound carries its elements' errors in proportion.", "The states at the Fermi level are averaged over about 0.1 eV.", "A label such as Ac1 counts that element's sites, in the structure's order.", "The formation energy is relative to bcc Li, fcc Ac, hcp Ru and O₂ molecules.", "Our list of phases has no other structure of this formula, so none was compared.", "Actinium has no stable isotope, so this crystal is radioactive.", "Without a U, r²SCAN can turn an insulating oxide or halide with moments into a metal.", "The magnetic orders were compared without spin–orbit coupling, which is strong on Ru, and can change which is lowest.", "r²SCAN can give a metal moments that are too large, or that the real one lacks, and can choose the wrong order."], "caution": "Some of these results are doubtful; see the notes after them.", "values": {"formation_energy_eV_per_atom": -2.604, "energy_above_hull_meV_per_atom": 16, "cohesive_energy_eV_per_atom": 5.96, "band_gap_eV": 0.0, "states_at_fermi_level_per_eV_per_atom": 0.17, "unenhanced_sommerfeld_coefficient_mJ_per_K2_per_mol_of_atoms": 0.39, "density_g_per_cm3": 9.09, "volume_Å3_per_atom": 12.6, "magnetic_order": "ferromagnetic", "kind_of_order_is_decided_in_this_method": false, "net_moment_μB_per_formula_unit": 4.0, "formation_energy_with_spin_orbit_eV_per_atom": -2.599, "band_gap_with_spin_orbit_eV": 0.0, "states_at_fermi_level_with_spin_orbit_per_eV_per_atom": 0.17, "dimensions_of_bonding": 3, "is_polar": false, "nearest_neighbours_Å": {"Ru–O": 1.94, "Li–O": 2.03, "Ac–O": 2.72}, "neighbours": {"Li": "6 O at 2.03 Å [LiO₆ octahedron]", "Ac1": "12 O (6 at 2.81 and 6 at 2.82 Å) [AcO₁₂ cuboctahedron]", "Ac2": "12 O (3 at 2.72, 6 at 2.81 and 3 at 2.91 Å) [AcO₁₂ cuboctahedron]", "Ru": "6 O (3 at 1.94 and 3 at 1.99 Å) [RuO₆ octahedron]", "O1": "2 Ru at 1.99 Å (180° apart) and 4 Ac (2 at 2.81 and 2 at 2.91 Å)", "O2": "1 Ru at 1.94 Å, 1 Li at 2.03 Å and 4 Ac (1 at 2.72, 2 at 2.81 and 1 at 2.82 Å)"}, "shortest_distances_of_other_pairs_Å": {"Ac–Ru": 3.33, "Li–Ac": 3.41, "Ac–Ac": 3.85, "Li–Ru": 3.98, "Ru–Ru": 3.98}, "lowest_mixture_of_other_formulas": [{"formula": "LiAc2RuO6", "space_group": "P2_1/c", "share_of_atoms": 0.667, "formation_energy_eV_per_atom": -2.719, "structure_is_by_analogy": true}, {"formula": "Ac2RuO5", "space_group": "I4/m", "share_of_atoms": 0.207, "formation_energy_eV_per_atom": -2.787, "structure_is_by_analogy": true}, {"formula": "Ac4Ru6O19", "space_group": "I23", "share_of_atoms": 0.107, "formation_energy_eV_per_atom": -2.134, "structure_is_by_analogy": true}, {"formula": "Ru", "share_of_atoms": 0.018}], "energy_above_that_mixture_meV_per_atom": 16}, "structure": {"cell": {"a": 5.621, "c": 6.907}, "sites": [["Li", "1a", 0, 0, 0], ["Ac", "1b", 0, 0, 0.5], ["Ac", "2d", "1/3", "2/3", 0.1495], ["Ru", "2d", "1/3", "2/3", 0.6669], ["O", "3f", 0.5, 0, 0.5], ["O", "6i", 0.1705, 0.8295, 0.8299]], "relaxed_in": "r²SCAN", "before_relaxation": {"source": "a calculated one from the Alexandria database", "space_group": "P-3m1", "cell": {"a": 5.664, "c": 6.966}, "sites": [["Li", "1a", 0, 0, 0], ["Ac", "1b", 0, 0, 0.5], ["Ac", "2d", "1/3", "2/3", 0.1483], ["Ru", "2d", "1/3", "2/3", 0.6675], ["O", "3f", 0.5, 0, 0.5], ["O", "6i", 0.1701, 0.8299, 0.8312]]}}, "notes_on_the_results": {"notes": ["Through its 6 O, Li shares faces with 8 Ac, and corners with 6 Ru. Through its 12 O, Ac1 shares faces with 2 Li, 6 Ac and 6 Ru, and corners with 12 Ac. Through its 12 O, Ac2 shares faces with 3 Li, 6 Ac and 5 Ru, and corners with 12 Ac. Through its 6 O, Ru shares faces with 8 Ac, and corners with 3 Li and 3 Ru (Ru–O–Ru 180°).", "The magnetic order is undecided, since the lowest states are too close to rank with confidence.", "The Ru ions lie on a symmetry axis and, by a rough count from the net moment, may have their d level partly filled, and no run started from a Jahn–Teller distortion that alternates from ion to ion. So r²SCAN could have missed a gap that needs such a distortion, or an order of the orbitals or charges."]}, "run_times": {"relaxation_and_ground_state": ["The learned potential PET-MAD, first guess at the structure, which DFT may not use (15 atoms): 8 s on 4 vCPUs (AMD EPYC).", "r²SCAN single point, 6 runs (15 atoms): from 13 s (5×5×5 k-mesh, light settings) to 54 s (5×5×5 k-mesh, spin-polarised, light settings) on 4 vCPUs (Intel Xeon), summing to 3.3 min.", "r²SCAN single point, 13 runs (spin-polarised): from 10 s (30 atoms, 75 k-points, light settings) to 2.5 min (60 atoms, 96 k-points, light settings) on 16 vCPUs, summing to 13 min.", "r²SCAN single point (60 atoms, 288 k-points, spin-polarised): 12 min on 32 vCPUs (Intel Xeon).", "r²SCAN relaxation, 4 runs (spin-polarised): from 2.5 min (15 atoms, 288 k-points, 7 steps) to 57 min (60 atoms, 80 k-points, 9 steps) on 16 vCPUs, summing to 76 min.", "r²SCAN single point with band energies, 2 runs (15 atoms, 1,152 k-points, spin-polarised): 31 s (bands at 41 k-points) and 51 s (bands at 131 k-points) on 16 vCPUs (AMD EPYC).", "r²SCAN single point with density of states (15 atoms, 5×5×5 k-mesh, 10×10×10 k-mesh for the density of states, spin-polarised): 51 s on 16 vCPUs (Intel Xeon).", "r²SCAN+SOC single point with density of states (15 atoms, 5×5×5 k-mesh, 10×10×10 k-mesh for the density of states): 3.0 min on 16 vCPUs (Intel Xeon).", "Together these used 32 vCPU-hours."]}}